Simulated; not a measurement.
{"formula": "SrZnO2", "space_group": "Pnma", "property": "point defect", "of": {"defect": "interstitial Zn"}, "method": {"name": "r²SCAN supercell at one k-point, searched from several starting structures in PBEsol, relaxed in VASP, given its energies by single points in our DFT code, corrected for its size, and set against HSE06's band edges, with VASP's changes of energy in a larger supercell of 192 atoms", "program": "VASP 6.6.1 for the supercells' structures, with our DFT code for their energies, our DFT code for the band edges and the permittivity, and pydefect 0.10.1 for the correction", "known_error": "This sort of defect wasn't checked systematically, but donors' levels deeper than 0.1 eV were 0.4 eV from measured ones on average, and anion vacancies' 0.6 eV; formation energies were 0.5 eV off for Schottky and Frenkel pairs, nearly all in halides, and a like calculation of neutral oxygen vacancies was 0.8 eV off; those tests had no larger supercell. All those tests but the oxygen vacancies' had VASP's energies for the supercells, and not our DFT code's. The cells weren't relaxed again in our DFT code, which would usually change the energies only slightly."}, "notes": ["Charges from +2 to −2 were calculated, in a supercell of 96 atoms whose images lie 11.6 Å apart. There, at one mean-value k-point, away from Γ, VASP relaxed 38 defect structures with PBEsol, and then, with r²SCAN, the best at each charge that the defect held. A relaxation stops, often at its first step in the second functional, once it is predicted to gain under 4 meV more in the first or 8 meV in the second, and that gain is counted. One that runs out of steps may have up to 50 meV left. The size correction (after Kumagai and Oba) uses a static permittivity of 12.0 to 15.2 by axis.", "Only its likeliest places were calculated, so a lower one may have been missed. Only the nearest neighbours are listed, so longer bonds may be left out. HSE06 often makes so wide a gap too narrow, by a few tenths of an eV or, in the widest, by over 2 eV, so levels may lie further from one edge or both than is given, and one just inside the true gap may be missed. The edges' error also passes into the formation energies of charged states, and of those with a shallow or localised carrier.", "The remaining notes are on the crystal's structure and ground state.", "The gap in r²SCAN is typically 20 to 30% too narrow, by our tests."], "caution": "The crystal's structure or ground state is in some doubt; see the notes after the results.", "values": {"host_band_gap_eV": 3.85, "stable_charges": [2, 0], "transition_levels": [{"charges": "+2/0", "above_valence_band_eV": 2.99, "below_conduction_band_eV": 0.86}], "formation_energy_with_fermi_level_at_valence_band_top_eV": {"+2": -2.18, "0": 3.8, "-1": 7.69, "-2": 11.65}, "formation_energy_with_fermi_level_in_mid_gap_eV": 1.67, "growth_for_these_energies": {"favours_the_defect": "most", "chemical_potentials_from_elements_at_0_K_eV": {"Zn": -0.02}, "in_equilibrium_with": ["solid ZnO from the Materials Project", "solid Sr₄Zn₅₁ from the Materials Project"]}, "opposite_growth": {"chemical_potentials_from_elements_at_0_K_eV": {"Zn": -2.24}, "in_equilibrium_with": ["O₂ gas at 1000 K and 1 bar", "solid SrO from the Materials Project"], "adds_to_formation_energy_eV": 2.22}}, "structure": {"cell": {"a": 5.818, "b": 3.337, "c": 11.331}, "sites": [["Sr", "4c", 0.1924, 0.25, 0.131], ["Zn", "4c", 0.2934, 0.25, 0.8688], ["O", "4c", 0.0489, 0.25, 0.7418], ["O", "4c", 0.2619, 0.25, 0.4585]], "relaxed_in": "r²SCAN", "starting_structure": "a measured one from the Crystallography Open Database"}, "ground_state": {"method": "r²SCAN", "program": "our DFT code", "energy_above_hull_meV_per_atom": 0, "magnetic_order": "none"}, "notes_on_the_results": {"notes": ["Aligned by the mean electrostatic potential, HSE06's valence-band top lies 0.82 eV below r²SCAN's, and its conduction-band bottom 0.24 eV above r²SCAN's, whose gap is 2.78 eV with the supercell's settings. Unless it is said below, a deep level stays put while those edges move, so its depth changes by that edge's shift.", "The formation energies and levels are from single points in our DFT code with r²SCAN, at the same k-point, on the structures that VASP relaxed: the perfect cell's and the defect's at charges of +2, +1, 0, −1 and −2, and also as the trapped electron distorts it. The elements' energies are our DFT code's too, as the chemical potentials are. The structures, the spins, the orbitals that decide which states count, the changes in the larger supercell and the relaxation that follows a capture are VASP's. So are r²SCAN's own gap and band edges above.", "With r²SCAN, VASP also relaxed the states that are stable or nearly so in a larger supercell, of 192 atoms whose images lie 15.1 Å apart, and corrected them likewise. That changed their energies by −0.20 eV at +2, −0.01 eV at +1, −0.19 eV at +1 with the electron trapped, −0.03 eV at 0, −0.09 eV at −1 and −0.11 eV at −2. The results include those changes, while the structures, the relaxation that follows a capture and any other state's energy are the first cell's. Counting from the valence-band top, the first cell alone gave (+2/0) at 2.90 eV. A still larger cell might move the formation energy by up to as much again, either way.", "The level (+2/0) takes more than one electron at once (negative U), and there the charge +1 lies 0.19 eV higher with its electron self-trapped (and its self-interaction taken out). No negative state was found to be stable in the gap (though the crossing (0/−1) lies only 0.05 eV inside the conduction band).", "At a charge of +2, it has 3 O at 1.87 to 1.90 Å, and 2 Zn atoms have moved 0.9 Å away from it. At a charge of 0, it has 1 O at 1.86 Å, and one O atom has moved 0.9 Å away from it.", "From its element at 0 K, whatever else that would form, it costs 0.02 eV less.", "The following capture's numbers are only for information, and aren't settled, since one of its two states is never stable. At a charge of +1 the defect can capture a hole from the valence-band top, which frees 3.17 eV. The atoms then move, by 4.1 amu^½ Å in mass-weighted distance, and give 1.19 eV to phonons, so the emission peaks at 1.98 eV. Of that relaxation, 0.31 eV is the correction for the cell's size, mostly for the ions' polarisation beyond it. The motion and its forces are only those within the cell. By the forces that set off that motion, the phonons' mean energy is 46 meV, and so the Huang–Rhys factor is 26. That makes the band 0.55 eV wide at half its height in the cold, and 0.65 eV at 300 K. The two states' parabolas cross 0.82 eV up, which is the classical barrier to capture without light. Any error in HSE06's gap passes into these energies. This capture is at the level (+2/+1), 3.17 eV above the valence-band top and 0.67 eV below the conduction-band bottom. That isn't among the levels above, since the state at a charge of +1 misses being stable by 0.19 eV where it comes nearest. In that state the electron traps itself. 32% of its orbital is on one Zn, with 32% in all on three O and 9% on one Sr nearby. The Zn's 3 bonds to O, of 1.87 to 1.90 Å, lengthen by between 0.11 and 0.16 Å. The Zn moves 0.45 Å out of the plane of those three.", "With the Fermi level at the valence-band top, the formation energy is 0.99 eV at a charge of +1. By these runs that charge is never stable.", "O₂ is taken as no richer than at 1000 K and 1 bar, and all else is at 0 K. With the Fermi level less than 1.09 eV above the valence-band top its energy is below zero, so it would form until it had pushed the Fermi level back.", "The remaining notes are on the crystal's structure and ground state.", "Learned potentials relaxed some other structures of this formula and put them higher, and DFT didn't calculate them, so one may still be lower."]}, "run_times": {"this_property": ["Our DFT code, r²SCAN single point (16 atoms, 40 k-points): 11 s on 4 vCPUs (Intel Xeon 6975P-C).", "Our DFT code, HSE06 single point with band energies (16 atoms, 40 k-points, bands at 3 k-points): 47 s on 16 vCPUs (AMD EPYC 9R45).", "Our DFT code, r²SCAN single point with band energies (16 atoms, 135 k-points, bands at 4 k-points): 17 s on 4 vCPUs (Intel Xeon 6975P-C).", "Our DFT code, r²SCAN DFPT Γ-point phonons, permittivity and Born charges with their ground state (16 atoms, 64 k-points, further k-points of its own for the field's response): 5 s on one H100 GPU.", "pydefect, finite-size charge corrections, 48 runs: 2 to 6 s each on 4 vCPUs, summing to 1.9 min.", "Our DFT code, r²SCAN single point, 7 runs (1 k-point): from 28 s (96 atoms) to 2.0 min (97 atoms, spin-polarised, charged cell) on 4 vCPUs (Intel Xeon), summing to 8.7 min.", "Our DFT code, r²SCAN single point with band energies (16 atoms, 135 k-points, bands at 16 k-points): 22 s on 4 vCPUs (Intel Xeon).", "Its runs, timed or not, include those on the perfect crystal, and any on an element, but not those behind its hull of competing phases."]}}